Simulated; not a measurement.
{"formula": "C13H11NO5", "space_group": "P-1", "property": "effective masses", "method": {"name": "r²SCAN+rVV10 without spin–orbit coupling or phonons, as the bare bands' conductivity masses, averaged over each edge's carriers at 300 K", "program": "The DFT code and BoltzTraP2 26.3.1"}, "notes": ["A carrier's mass is the harmonic mean over directions.", "The distance to the next band is the least at one k-point, among the states within 0.1 eV of the edge.", "Values are capped at 50 mₑ. A heavier mass is only rough, and the interpolation's noise can make it far too light.", "Coordinates of k are in the reciprocal axes of the conventional cell.", "The remaining notes are on the crystal's structure and ground state.", "In a crystal of molecules, the gap in r²SCAN+rVV10 was typically 35 to 45% narrower than by G₀W₀ in our tests."], "structure": {"cell": {"a": 7.067, "b": 7.416, "c": 11.46, "alpha": 74.69, "beta": 78.04, "gamma": 89.45}, "sites": [["C", "2i", 0.0193, 0.2571, 0.1514], ["C", "2i", 0.0317, 0.2791, 0.7091], ["C", "2i", 0.0732, 0.7735, 0.0691], ["C", "2i", 0.1103, 0.7767, 0.1849], ["C", "2i", 0.1153, 0.2857, 0.9338], ["C", "2i", 0.1681, 0.8017, 0.8511], ["C", "2i", 0.1639, 0.2988, 0.0452], ["C", "2i", 0.2152, 0.8195, 0.9581], ["C", "2i", 0.2143, 0.3372, 0.7172], ["C", "2i", 0.281, 0.8305, 0.485], ["C", "2i", 0.2949, 0.0355, 0.465], ["C", "2i", 0.3393, 0.1565, 0.3531], ["C", "2i", 0.3564, 0.3624, 0.335], ["H", "2i", 0.0057, 0.2842, 0.6186], ["H", "2i", 0.0474, 0.271, 0.238], ["H", "2i", 0.2538, 0.8193, 0.19], ["H", "2i", 0.2754, 0.8314, 0.7651], ["H", "2i", 0.2625, 0.0847, 0.5477], ["H", "2i", 0.3296, 0.3856, 0.6367], ["H", "2i", 0.3606, 0.861, 0.9603], ["H", "2i", 0.3417, 0.6279, 0.4064], ["H", "2i", 0.3859, 0.3904, 0.8269], ["H", "2i", 0.3663, 0.3898, 0.1124], ["H", "2i", 0.3694, 0.1066, 0.2706], ["O", "2i", 0.2035, 0.7269, 0.5855], ["O", "2i", 0.3322, 0.4233, 0.4292], ["O", "2i", 0.3564, 0.7733, 0.3865], ["O", "2i", 0.3472, 0.3518, 0.037], ["O", "2i", 0.3991, 0.464, 0.2241], ["N", "2i", 0.2512, 0.3373, 0.826]], "relaxed_in": "r²SCAN+rVV10", "starting_structure": "a measured one from the Crystallography Open Database"}, "values": {"electron_mass_mₑ": 7.2, "electron_masses_by_direction_mₑ": {"at 2° from [1−11]": 3.6, "at 15° from [110]": 14, "at 19° from [1−1−1]": 15}, "electron_density_of_states_mass_mₑ": 8.3, "effective_density_of_conduction_states_at_300_K_per_cm3": 6e+20, "conduction_bottom_at": "near k = (0.17, 0.4, 0.12)", "distance_to_the_next_conduction_band_eV": 0.03, "hole_mass_mₑ": 5.4, "hole_masses_by_direction_mₑ": {"along a": 2.5, "along b": 6.5, "normal to the ab plane": "over 50"}, "hole_density_of_states_mass_mₑ": 5.7, "effective_density_of_valence_states_at_300_K_per_cm3": 3.4e+20, "valence_top_at": "zone-boundary point k = (0, 0.5, 0)", "distance_to_the_next_valence_band_eV": 0.24}, "ground_state": {"method": "r²SCAN+rVV10", "program": "dft", "energy_above_hull_meV_per_atom": 205, "magnetic_order": "none"}, "notes_on_the_results": {"notes": ["Holes, whose edge lies at the zone-boundary point k = (0, 0.5, 0): 2.49 mₑ along a, 6.46 along b and 7300 normal to the ab plane, with a harmonic mean of 5.39. Their density-of-states mass, with all bands and valleys, is 5.74 mₑ. At the edge's own wavevector, the next band lies 0.39 eV lower. Among the states within 0.1 eV of the edge, that vertical distance falls to about 0.24 eV.", "The remaining notes are on the crystal's structure and ground state.", "Its volume ends 5% smaller than in the measured structure from which it began. The calculation leaves out thermal and zero-point expansion."], "on_the_method": {"known_error": "We have no test on crystals of molecules or on bands as narrow as its electrons' and holes', whose masses depend strongly on the functional, and whose real carriers often hop as small polarons."}}, "run_times": {"this_property": ["r²SCAN+rVV10 single point with band energies, 6 runs (60 atoms, 18 k-points): from 6 s (bands at 1 k-point) to 58 s (bands at 320 k-points) on 16 vCPUs, summing to 3.1 min.", "BoltzTraP2, band interpolation and Boltzmann transport (60 atoms, 6 bands, 366 irreducible k-points): 6 s on 4 vCPUs (Intel Xeon).", "Together these used 49 vCPU-minutes."]}}